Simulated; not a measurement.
{"material": "amorphous Al₀.₉Ti₀.₁O₁.₅₅ on monolayer WS₂", "family": "amorphous insulators on monolayer channels", "design": {"channel": "WS2", "host": "Al", "guest": "Ti", "share": 0.1, "nitrogen": 0}, "what": "one periodic stack of amorphous Al₀.₉Ti₀.₁O₁.₅₅ and monolayer WS₂, with two interfaces", "formula": "Al46Ti5W12H8O83S24", "method": "A stack is periodic, with one perfect trigonal prismatic sheet of 12 formula units between the two faces of a film of the insulator. The film was melted and quenched alone by the learned potential PET-MAD, with every mass set to 25 u, and four hydrogens on each face, which extra anions balance (two H₂O in an oxide). Restraints kept it within 21 Å, the anions apart, and each hydrogen on an anion near its face. That potential, with D3's dispersion, laid the sheet on the film and set the stack's height. Then r²SCAN+rVV10 relaxed its atoms for up to about eight steps at Γ, and r²SCAN at one other k-point lined up the sheet and the film's middle by the potentials at their atoms. The insulator's edges are medians over 6 cells of the glass alone, which PET-MAD quenched and r²SCAN relaxed. They are from PBE0 with 1/ε∞ of exact exchange, in one snapshot of PET-MAD's zero-point and 300 K vibrations. The sheet is cut from the 2H crystal, as r²SCAN+rVV10 relaxes that. Its edges are the free sheet's in HSE06, each moved as spin–orbit coupling moves r²SCAN's. The code is our DFT code, but for the crystal, the spin–orbit shifts and the glass's ε∞, which are VASP's.", "check_against_measurements": {"summary": "This method failed its check, against 20 barriers for holes by photoemission on MoS₂ and WS₂ of one or more layers. A change of insulator was 1.31 eV off (root mean square), where 0.5 was allowed and predicting no change gives 1.28. The values were 1.0 eV off, and the worst, one each of TiO₂ and ZnO, 2.5 eV. Three changes of channel on silica were 0.95 eV off, against 0.57. Six conduction edges by internal photoemission were from 0.4 eV too low to 1.4 eV too high. These figures are from before hydrogen was tethered to the anions in the melt. The channel's gap, which the barrier for electrons subtracts, is unchecked, as are the density, the permittivity and the bonds.", "properties": {}}, "caveats": ["The barriers rest on the dipoles of the film's faces, which the potential and the assumed amount of hydrogen set, and the standard errors leave that out. The potential feels no long-range field, and nothing keeps a film unpolarised. So a stack's barriers are for the film's middle, between faces whose own can differ by 2 eV. An insulator that is grown on a sheet may meet it quite differently, and its screening of the sheet's gap isn't included.", "A stack has a gap if r²SCAN gives it over 0.3 eV at its one k-point. The others are averaged in, and the mean is unsound if they are the majority.", "By our own rule, a cell is partly crystallised if its cations' strongest Bragg peak is over half a perfect crystal's. Glassy ones have 0.15 to 0.4 of it, and some lie between.", "The hybrid's gaps of these glasses can miss those of real films by about 2 eV either way. Silica's is 9.9 eV against a measured 8.9 (Afanas'ev and Stesmans, 2000).", "The quick quench leaves defects in some films, such as molecules of water, or silicon with under four anions."], "against_photoemission": "This very pair wasn't compared. In the check's Al₂O₃ on monolayer WS₂, the barrier for holes is 0.32 eV above one group's measured value. This design may miss by another amount.", "this_stack": {"electron_barrier_ev": 1.427, "hole_barrier_ev": 3.455, "r2scan_gap_at_one_k_point_ev": 2.186}, "mean_of_all_stacks": {"electron_barrier_ev": 1.7, "hole_barrier_ev": 3.183, "percent_with_a_gap": 100.0}, "partly_crystallised": false, "strongest_bragg_peak_of_the_cations": 0.238, "closest_pair_across_without_hydrogen": {"atoms": "S–O", "angstrom": 3.14}, "hydrogens_on_no_anion": 0, "oxygens_with_two_or_more_hydrogens": 0, "quench_ps": 13.8, "structure_from_learned_potential": {"lattice_angstrom": [[10.97, 0.0, 0.0], [-5.485, 9.5, 0.0], [0.0, 0.0, 25.958]], "sites_fractional": [["W", 0.1527, 0.6648, 0.0541], ["S", 0.8189, 0.3308, 0.9936], ["S", 0.8186, 0.3323, 0.1135], ["W", 0.3194, 0.9979, 0.0543], ["S", 0.9863, 0.665, 0.9935], ["S", 0.9856, 0.6644, 0.1141], ["W", 0.1525, 0.1642, 0.0548], ["S", 0.8192, 0.8312, 0.9938], ["S", 0.8193, 0.8317, 0.1141], ["W", 0.3194, 0.4981, 0.0549], ["S", 0.9863, 0.1649, 0.9941], ["S", 0.9853, 0.1649, 0.1137], ["W", 0.4863, 0.8313, 0.054], ["S", 0.1535, 0.4979, 0.9942], ["S", 0.1517, 0.4979, 0.1144], ["W", 0.4862, 0.3314, 0.0546], ["S", 0.1531, 0.9987, 0.9942], ["S", 0.1526, 0.9975, 0.1145], ["W", 0.653, 0.6643, 0.054], ["S", 0.3184, 0.3306, 0.9955], ["S", 0.3198, 0.3319, 0.1151], ["W", 0.8188, 0.9975, 0.0539], ["S", 0.4859, 0.6635, 0.9941], ["S", 0.4871, 0.6654, 0.1144], ["W", 0.6525, 0.1644, 0.054], ["S", 0.3198, 0.8316, 0.9939], ["S", 0.3199, 0.8314, 0.1143], ["W", 0.8191, 0.4985, 0.0535], ["S", 0.486, 0.1654, 0.9941], ["S", 0.4867, 0.1649, 0.1144], ["W", 0.9861, 0.8312, 0.054], ["S", 0.6511, 0.4972, 0.9938], ["S", 0.6532, 0.4984, 0.1143], ["W", 0.9856, 0.3319, 0.0539], ["S", 0.653, 0.9981, 0.9937], ["S", 0.653, 0.9985, 0.114], ["O", 0.7779, 0.3266, 0.5134], ["O", 0.7046, 0.0856, 0.3104], ["O", 0.8306, 0.1996, 0.7854], ["O", 0.2345, 0.3003, 0.6486], ["Al", 0.5357, 0.323, 0.7626], ["O", 0.034, 0.8743, 0.696], ["O", 0.2727, 0.0738, 0.6383], ["Al", 0.6931, 0.4518, 0.5036], ["O", 0.3098, 0.1111, 0.4602], ["O", 0.6318, 0.9466, 0.7501], ["Al", 0.3276, 0.9726, 0.6753], ["O", 0.6641, 0.4287, 0.4356], ["O", 0.8989, 0.4025, 0.2848], ["Al", 0.3596, 0.2459, 0.6646], ["O", 0.2742, 0.908, 0.7387], ["Al", 0.8743, 0.5431, 0.6006], ["O", 0.2675, 0.5785, 0.6575], ["O", 0.5407, 0.2956, 0.5372], ["O", 0.6143, 0.9183, 0.3999], ["O", 0.4057, 0.7013, 0.7834], ["Al", 0.8874, 0.3136, 0.6543], ["O", 0.5213, 0.378, 0.6485], ["O", 0.4261, 0.3714, 0.263], ["Al", 0.3347, 0.9645, 0.4463], ["O", 0.6117, 0.5681, 0.4945], ["Al", 0.7181, 0.691, 0.3545], ["Al", 0.8592, 0.2146, 0.2747], ["O", 0.1721, 0.8361, 0.4048], ["O", 0.8934, 0.7769, 0.3834], ["Al", 0.3418, 0.0636, 0.781], ["Al", 0.9884, 0.005, 0.6827], ["Al", 0.1068, 0.7387, 0.5202], ["Al", 0.6008, 0.5537, 0.6428], ["Al", 0.4427, 0.6842, 0.6295], ["O", 0.039, 0.3378, 0.6225], ["Al", 0.0268, 0.545, 0.3257], ["O", 0.4014, 0.9773, 0.2948], ["O", 0.7068, 0.8106, 0.3162], ["Al", 0.2814, 0.2257, 0.4139], ["O", 0.598, 0.277, 0.3211], ["Al", 0.5275, 0.4774, 0.4327], ["Al", 0.9168, 0.6386, 0.8243], ["O", 0.626, 0.8585, 0.8534], ["O", 0.9615, 0.9472, 0.471], ["O", 0.8261, 0.716, 0.8507], ["Al", 0.0787, 0.121, 0.7923], ["O", 0.9396, 0.6739, 0.7557], ["O", 0.7031, 0.3623, 0.7468], ["O", 0.45, 0.4305, 0.8916], ["Al", 0.0994, 0.2292, 0.5933], ["O", 0.3679, 0.3607, 0.4679], ["Al", 0.8197, 0.0735, 0.74], ["O", 0.1976, 0.259, 0.8281], ["O", 0.5666, 0.8508, 0.6535], ["Ti", 0.1768, 0.4691, 0.4158], ["Al", 0.1476, 0.0154, 0.5889], ["Al", 0.73, 0.9593, 0.3448], ["O", 0.9859, 0.3936, 0.7132], ["Al", 0.6516, 0.0735, 0.4375], ["Al", 0.4615, 0.5744, 0.757], ["Al", 0.0571, 0.1795, 0.3518], ["Al", 0.9247, 0.6871, 0.6893], ["O", 0.8951, 0.9931, 0.7999], ["O", 0.8077, 0.5923, 0.5475], ["O", 0.3343, 0.64, 0.4229], ["O", 0.8011, 0.1067, 0.4732], ["O", 0.5077, 0.0172, 0.4786], ["O", 0.3855, 0.1939, 0.7273], ["Al", 0.9817, 0.9538, 0.4037], ["O", 0.7845, 0.8456, 0.538], ["Al", 0.0992, 0.8472, 0.761], ["O", 0.3676, 0.7393, 0.5785], ["O", 0.9103, 0.5303, 0.3771], ["Al", 0.4539, 0.8823, 0.5303], ["O", 0.8968, 0.4733, 0.8297], ["Al", 0.3673, 0.2393, 0.5121], ["O", 0.4284, 0.3511, 0.3773], ["O", 0.1199, 0.4759, 0.3533], ["Al", 0.8994, 0.7813, 0.516], ["Al", 0.9123, 0.2854, 0.4986], ["Al", 0.5134, 0.7491, 0.4289], ["O", 0.689, 0.2103, 0.3949], ["O", 0.4899, 0.4459, 0.7848], ["O", 0.2234, 0.18, 0.5548], ["O", 0.9959, 0.5976, 0.6543], ["O", 0.7834, 0.623, 0.647], ["O", 0.0443, 0.4244, 0.465], ["O", 0.9741, 0.7013, 0.4736], ["O", 0.5865, 0.6487, 0.4043], ["O", 0.1338, 0.7221, 0.3129], ["O", 0.646, 0.7204, 0.7689], ["O", 0.28, 0.8422, 0.5024], ["O", 0.5039, 0.0721, 0.6726], ["Al", 0.6391, 0.814, 0.7103], ["Al", 0.5271, 0.8812, 0.8051], ["O", 0.0523, 0.5965, 0.5622], ["O", 0.8957, 0.04, 0.3773], ["O", 0.5359, 0.7875, 0.4976], ["Ti", 0.1802, 0.6569, 0.6185], ["O", 0.4375, 0.9782, 0.8195], ["Al", 0.8758, 0.0204, 0.5076], ["O", 0.6818, 0.5238, 0.3365], ["O", 0.7838, 0.1386, 0.674], ["Al", 0.3757, 0.3314, 0.8373], ["O", 0.1573, 0.0127, 0.7905], ["O", 0.009, 0.2169, 0.295], ["Al", 0.722, 0.3889, 0.3765], ["O", 0.5261, 0.6257, 0.6888], ["O", 0.104, 0.7654, 0.8259], ["O", 0.9802, 0.1901, 0.538], ["O", 0.0602, 0.8565, 0.5545], ["Al", 0.6151, 0.0277, 0.6454], ["O", 0.0392, 0.1567, 0.7253], ["O", 0.8157, 0.9256, 0.6996], ["O", 0.8123, 0.1857, 0.2111], ["O", 0.5406, 0.6233, 0.5924], ["O", 0.0184, 0.0481, 0.6172], ["Al", 0.2666, 0.8709, 0.3434], ["O", 0.1443, 0.0783, 0.3735], ["O", 0.416, 0.9973, 0.3828], ["Ti", 0.1581, 0.3865, 0.6926], ["O", 0.7805, 0.3523, 0.6122], ["Al", 0.6521, 0.2318, 0.5632], ["O", 0.446, 0.2161, 0.8201], ["O", 0.2786, 0.454, 0.7419], ["Al", 0.9916, 0.6994, 0.4063], ["Ti", 0.86, 0.368, 0.772], ["O", 0.2349, 0.8279, 0.635], ["Ti", 0.7547, 0.8215, 0.8247], ["Al", 0.5156, 0.3795, 0.3173], ["O", 0.161, 0.2936, 0.4026], ["Al", 0.5606, 0.1069, 0.338], ["Al", 0.6084, 0.6977, 0.5319], ["O", 0.593, 0.0494, 0.5757], ["H", 0.8337, 0.4179, 0.2648], ["H", 0.398, 0.9611, 0.2583], ["H", 0.3459, 0.384, 0.2625], ["H", 0.8843, 0.1923, 0.1883], ["H", 0.3067, 0.6664, 0.7787], ["H", 0.151, 0.8262, 0.8546], ["H", 0.4852, 0.0481, 0.8461], ["H", 0.3901, 0.4452, 0.9143]]}, "structure_after_r2scan": {"lattice_angstrom": [[10.97, 0.0, 0.0], [-5.485, 9.5, 0.0], [0.0, 0.0, 25.958]], "sites_fractional": [["W", 0.1322, 0.6634, 0.0297], ["S", 0.7985, 0.33, 0.9694], ["S", 0.7987, 0.3306, 0.0904], ["W", 0.2986, 0.997, 0.0298], ["S", 0.9653, 0.6633, 0.9692], ["S", 0.9655, 0.6637, 0.0901], ["W", 0.1314, 0.163, 0.0302], ["S", 0.7985, 0.8311, 0.9696], ["S", 0.7986, 0.8301, 0.0902], ["W", 0.2986, 0.4967, 0.0301], ["S", 0.9651, 0.1634, 0.9695], ["S", 0.9648, 0.1636, 0.0906], ["W", 0.4656, 0.8306, 0.0299], ["S", 0.1321, 0.4965, 0.9694], ["S", 0.132, 0.497, 0.0904], ["W", 0.4658, 0.3306, 0.03], ["S", 0.1319, 0.9971, 0.9692], ["S", 0.1318, 0.9962, 0.0904], ["W", 0.6321, 0.6633, 0.0297], ["S", 0.2976, 0.3287, 0.9701], ["S", 0.2988, 0.3301, 0.0906], ["W", 0.7981, 0.9971, 0.0301], ["S", 0.4653, 0.6639, 0.9696], ["S", 0.4657, 0.6638, 0.0903], ["W", 0.6321, 0.1637, 0.0301], ["S", 0.2988, 0.8304, 0.9692], ["S", 0.2987, 0.8303, 0.0902], ["W", 0.7985, 0.4968, 0.0298], ["S", 0.4657, 0.1639, 0.9694], ["S", 0.4651, 0.1635, 0.0904], ["W", 0.9653, 0.8303, 0.0297], ["S", 0.6325, 0.4967, 0.9693], ["S", 0.6323, 0.4971, 0.0904], ["W", 0.9652, 0.3303, 0.0299], ["S", 0.632, 0.9978, 0.9696], ["S", 0.6316, 0.9969, 0.0906], ["O", 0.7808, 0.3252, 0.5203], ["O", 0.7087, 0.0846, 0.3163], ["O", 0.8404, 0.1992, 0.7924], ["O", 0.2418, 0.3051, 0.6524], ["Al", 0.5382, 0.3165, 0.7466], ["O", 0.0453, 0.8753, 0.7036], ["O", 0.2915, 0.0775, 0.6363], ["Al", 0.6987, 0.4518, 0.5108], ["O", 0.3175, 0.1133, 0.4667], ["O", 0.6391, 0.9473, 0.7582], ["Al", 0.3359, 0.9857, 0.6858], ["O", 0.6688, 0.4273, 0.4428], ["O", 0.9058, 0.4036, 0.2908], ["Al", 0.3536, 0.24, 0.6683], ["O", 0.2829, 0.9014, 0.7481], ["Al", 0.8832, 0.543, 0.6071], ["O", 0.2716, 0.5776, 0.6639], ["O", 0.5441, 0.2974, 0.546], ["O", 0.62, 0.9174, 0.4065], ["O", 0.411, 0.7056, 0.7893], ["Al", 0.889, 0.3119, 0.6627], ["O", 0.5263, 0.3773, 0.6735], ["O", 0.4361, 0.3706, 0.2689], ["Al", 0.3415, 0.9655, 0.4533], ["O", 0.6181, 0.5684, 0.5018], ["Al", 0.7241, 0.692, 0.3613], ["Al", 0.8622, 0.2145, 0.2794], ["O", 0.1778, 0.8398, 0.4118], ["O", 0.8994, 0.7776, 0.39], ["Al", 0.3481, 0.0582, 0.7897], ["Al", 0.9937, 0.0014, 0.69], ["Al", 0.112, 0.738, 0.5266], ["Al", 0.603, 0.5522, 0.6546], ["Al", 0.4479, 0.6843, 0.6374], ["O", 0.0399, 0.3347, 0.6305], ["Al", 0.0316, 0.5439, 0.3324], ["O", 0.4047, 0.9817, 0.3017], ["O", 0.7119, 0.8104, 0.3229], ["Al", 0.2871, 0.227, 0.4203], ["O", 0.6027, 0.2772, 0.3288], ["Al", 0.5338, 0.4779, 0.4394], ["Al", 0.9168, 0.6335, 0.8318], ["O", 0.6324, 0.8599, 0.8609], ["O", 0.9626, 0.9442, 0.4779], ["O", 0.8289, 0.7141, 0.8575], ["Al", 0.0871, 0.1148, 0.7991], ["O", 0.9436, 0.6715, 0.7629], ["O", 0.7109, 0.3497, 0.7446], ["O", 0.4664, 0.4869, 0.8696], ["Al", 0.1012, 0.229, 0.6], ["O", 0.3737, 0.3627, 0.4744], ["Al", 0.8275, 0.0713, 0.7478], ["O", 0.2138, 0.2554, 0.8313], ["O", 0.5741, 0.8522, 0.6603], ["Ti", 0.1819, 0.4682, 0.4235], ["Al", 0.1526, 0.0171, 0.5928], ["Al", 0.7359, 0.96, 0.351], ["O", 0.993, 0.3947, 0.7203], ["Al", 0.656, 0.0725, 0.4438], ["Al", 0.4639, 0.5748, 0.7652], ["Al", 0.0617, 0.1798, 0.3577], ["Al", 0.9295, 0.6881, 0.6966], ["O", 0.9014, 0.9919, 0.8065], ["O", 0.8136, 0.5912, 0.5549], ["O", 0.3391, 0.6398, 0.4308], ["O", 0.8043, 0.1045, 0.4799], ["O", 0.5139, 0.017, 0.4856], ["O", 0.3643, 0.1623, 0.7277], ["Al", 0.9878, 0.9545, 0.4105], ["O", 0.788, 0.8429, 0.5463], ["Al", 0.1076, 0.8401, 0.7698], ["O", 0.3748, 0.7422, 0.5864], ["O", 0.9156, 0.5302, 0.3839], ["Al", 0.4595, 0.8823, 0.5376], ["O", 0.886, 0.4644, 0.836], ["Al", 0.3715, 0.2411, 0.5185], ["O", 0.4343, 0.3523, 0.3838], ["O", 0.1234, 0.4746, 0.3612], ["Al", 0.9018, 0.778, 0.5228], ["Al", 0.9143, 0.2821, 0.5058], ["Al", 0.5189, 0.7489, 0.4363], ["O", 0.6962, 0.2103, 0.4015], ["O", 0.4933, 0.435, 0.7741], ["O", 0.2231, 0.1818, 0.559], ["O", 0.0008, 0.5997, 0.6614], ["O", 0.7849, 0.6214, 0.6555], ["O", 0.0491, 0.4215, 0.4728], ["O", 0.9782, 0.6991, 0.4801], ["O", 0.5924, 0.649, 0.4113], ["O", 0.141, 0.7215, 0.3211], ["O", 0.6491, 0.7185, 0.7765], ["O", 0.2854, 0.843, 0.5093], ["O", 0.5141, 0.0757, 0.6816], ["Al", 0.6435, 0.8147, 0.718], ["Al", 0.5326, 0.8821, 0.8129], ["O", 0.0601, 0.6, 0.5701], ["O", 0.9011, 0.0399, 0.3838], ["O", 0.5408, 0.7856, 0.5054], ["Ti", 0.188, 0.663, 0.6275], ["O", 0.4437, 0.9781, 0.8296], ["Al", 0.8774, 0.0171, 0.515], ["O", 0.6882, 0.5249, 0.344], ["O", 0.7904, 0.136, 0.6815], ["Al", 0.3949, 0.3372, 0.8309], ["O", 0.1623, 0.0035, 0.8002], ["O", 0.0094, 0.2135, 0.301], ["Al", 0.727, 0.3886, 0.3833], ["O", 0.5264, 0.6289, 0.6963], ["O", 0.1052, 0.7535, 0.834], ["O", 0.9794, 0.1865, 0.5458], ["O", 0.0644, 0.8555, 0.5605], ["Al", 0.6207, 0.0281, 0.6529], ["O", 0.0473, 0.1536, 0.732], ["O", 0.8213, 0.9217, 0.7071], ["O", 0.8085, 0.1926, 0.2167], ["O", 0.5415, 0.6138, 0.601], ["O", 0.0274, 0.0484, 0.6248], ["Al", 0.2727, 0.8725, 0.3505], ["O", 0.1499, 0.0791, 0.38], ["O", 0.4236, 0.9956, 0.3899], ["Ti", 0.1606, 0.387, 0.7], ["O", 0.7842, 0.3522, 0.6195], ["Al", 0.6562, 0.2311, 0.5703], ["O", 0.4642, 0.2229, 0.8167], ["O", 0.2778, 0.4576, 0.7499], ["Al", 0.998, 0.7001, 0.4126], ["Ti", 0.8608, 0.3637, 0.7781], ["O", 0.2461, 0.8314, 0.6475], ["Ti", 0.7587, 0.8204, 0.832], ["Al", 0.5228, 0.3813, 0.324], ["O", 0.1653, 0.2928, 0.4092], ["Al", 0.5663, 0.1073, 0.3445], ["Al", 0.6117, 0.6944, 0.5406], ["O", 0.5977, 0.0499, 0.5833], ["H", 0.851, 0.4233, 0.2667], ["H", 0.4002, 0.9712, 0.2649], ["H", 0.3735, 0.4055, 0.2623], ["H", 0.8691, 0.2102, 0.1879], ["H", 0.3122, 0.6733, 0.7854], ["H", 0.1547, 0.8111, 0.8632], ["H", 0.4966, 0.0507, 0.855], ["H", 0.4027, 0.4929, 0.8933]]}, "definitions": "The barrier for holes is the channel's valence edge less the insulator's, and that for electrons is the insulator's conduction edge less the channel's. By our own rule, the glass's valence edge passes over one filled level for every 20 anions, which in oxides usually puts it 0.2 to 0.7 eV under the highest, and with nitrogen can put it further. Its conduction edge passes over up to as many empty levels that are spread over fewer than ten atoms.", "run_times": ["r²SCAN and HSE06 on the channel in our DFT code, 2 runs (3 to 12 atoms): 22 to 28 s each on 16 vCPUs (AMD EPYC, Intel Xeon).", "melt, quench and vibrations of the glass with PET-MAD, 6 runs (125 atoms): 1,057 to 2,979 s each on 4 vCPUs (AMD EPYC, Intel Xeon).", "r²SCAN relaxation of the glass in our DFT code, 6 runs (125 atoms): 115 to 722 s each on 16 vCPUs (AMD EPYC, Intel Xeon).", "levels of the glass in our DFT code, once with HSE06 and twice with dielectric-dependent PBE0, 6 runs (125 atoms): 191 to 329 s each on 16 vCPUs (AMD EPYC).", "melt and quench of the film with PET-MAD, 16 runs (142 atoms): 2,288 to 2,883 s each on 4 vCPUs (AMD EPYC).", "relaxation of the sheet on the film with PET-MAD and D3, 16 runs (178 atoms): 428 to 734 s each on 4 vCPUs (AMD EPYC).", "r²SCAN+rVV10 relaxation of the stack in our DFT code, 16 runs (178 atoms): 55 to 167 s each on 16 vCPUs (AMD EPYC, Intel Xeon)."]}